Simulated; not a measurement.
{"formula": "NiCoFeO4", "space_group": "Imma", "property": "band gap", "method": {"name": "HSE06, without phonons or spin–orbit coupling", "program": "dft", "known_error": "In our tests on 44 magnetic insulators of 3d metals, HSE06 missed the measured gap, mostly an edge of absorption, by 0.7 eV on average, and was usually too wide."}, "notes": ["The least direct gap is taken within one spin.", "If this gap lies between the filled and the empty d levels of Co, HSE06 may overstate it, since in pyrite it sets such levels over 1 eV farther apart than GW does (Zhang and Jiang, 2021, Front. Chem. 9, 747972).", "Coordinates of k are in the reciprocal axes of the conventional cell.", "The remaining notes are on the crystal's structure and ground state.", "r²SCAN+U can choose the wrong magnetic order, or give one to a crystal that really has none."], "values": {"band_gap_eV": 2.49, "gap_type": "indirect", "valence_top_at": "zone-boundary point k = (0.5, 0, 0.5)", "conduction_bottom_at": "Γ", "least_direct_gap_eV": 2.61, "least_direct_gap_at": "Γ", "sizes_of_the_largest_moments_within_atomic_spheres_μB": {"Fe": 3.77, "Ni": 1.63}}, "structure": {"cell": {"a": 5.782, "b": 5.772, "c": 8.254}, "sites": [["Ni", "4a", 0, 0, 0], ["Co", "4c", 0.25, 0.25, 0.25], ["Fe", "4e", 0, 0.25, 0.6164], ["O", "8h", 0, 0.0245, 0.248], ["O", "8i", 0.2411, 0.25, 0.018]], "relaxed_in": "r²SCAN+U (U = 2.4 eV on Ni, 2.3 eV on Co and 2.5 eV on Fe)", "starting_structure": "a guess, made by putting other elements into another crystal's structure, and relaxing or resizing it with learned potentials"}, "ground_state": {"method": "r²SCAN+U", "program": "dft", "energy_above_hull_meV_per_atom": 12, "band_gap_eV": 1.56, "magnetic_order": "ferrimagnetic"}, "notes_on_the_results": {"notes": ["Both edges belong to the minority spin."]}, "run_times": {"this_property": ["HSE06 single point with band energies (14 atoms, 48 k-points, bands at 5 k-points, spin-polarised): 66 s on 16 vCPUs (AMD EPYC)."]}}